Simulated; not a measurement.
{"formula": "Nd4Cu2O7", "space_group": "C2/m", "property": "band gap under pressure", "method": {"name": "r²SCAN, from cells of slightly less and more volume with the shape and atoms relaxed, at 0 K", "program": "our DFT code", "known_error": "In our tests of r²SCAN on nine mostly stiff crystals without moments, the gap's dE/d ln V was on average 1.0 eV from the measured one and its dE/dP 7 meV per GPa, though a soft crystal's error per GPa can be many times that; none of those tests used our PAW files with 4f in the core."}, "notes": ["With 4f held in the core, the band edges are those of the other electrons, and the real crystal may have a 4f level between them.", "The remaining notes are on the crystal's structure and ground state.", "Nd is calculated as trivalent, with its 4f electrons held in the core, so their moment and levels are left out. Its PAW file is pslibrary's, regenerated with an added f projector that was set by agreement with VASP.", "r²SCAN binds monovalent Cu in oxides too weakly against divalent Cu and the metal, by about 0.1 eV for each Cu atom in our test against measurement. So it makes Cu₂O unstable against CuO and Cu, though the real one is stable.", "r²SCAN puts Cu's and Ag's filled d levels too high, so such a compound's gap is typically 0.8 to 1.5 eV too narrow, and can close."], "caution": "Some of these results are doubtful; see the notes after them.", "structure": {"cell": {"a": 12.765, "b": 3.772, "c": 8.484, "beta": 109.48}, "sites": [["Nd", "4i", 0.3421, 0, 0.6812], ["Nd", "4i", 0.3573, 0, 0.1667], ["Cu", "2a", 0, 0, 0], ["Cu", "2c", 0, 0, 0.5], ["O", "2b", 0, 0.5, 0], ["O", "4i", 0.0093, 0, 0.292], ["O", "4i", 0.2534, 0, 0.8805], ["O", "4i", 0.2747, 0, 0.3846]], "relaxed_in": "r²SCAN", "starting_structure": "a calculated one from the Materials Project"}, "values": {"gap_slope_with_pressure_meV_per_GPa": 15.9, "gap_slope_with_log_volume_eV": -1.96, "least_direct_gap_slope_with_log_volume_eV": 0.07, "hydrostatic_bulk_modulus_GPa": 124}, "ground_state": {"method": "r²SCAN", "program": "our DFT code", "energy_above_hull_meV_per_atom": 38, "band_gap_eV": 1.94, "magnetic_order_without_4f_moments": "none"}, "notes_on_the_results": {"notes": ["With 2% less and more volume (steps of 0.02 in ln V), and the shape and atoms relaxed, the pressure changes by +2.59 and −2.36 GPa, which is a bulk modulus of 124 GPa. Each 1% of volume changes a by 0.38%, b by 0.28% and c by 0.27%, and the angles too.", "The r²SCAN gap changes by +39 meV when squeezed and by −40 meV when stretched, so dE/d ln V is −1.96 eV and dE/dP is 15.9 meV per GPa.", "The least direct gap changes by −2 meV when squeezed and by 0 meV when stretched, so its dE/d ln V is 0.07 eV and its dE/dP is −0.5 meV per GPa. The two sides differ, so that slope is rough.", "A slope of under 1 eV in the volume is within the method's error, so even its sign is unsure."]}, "run_times": {"this_property": ["Our DFT code, r²SCAN relaxation in a fixed cell, 7 runs (13 atoms, 225 k-points): from 20 s (3 steps) to 27 s (5 steps) on 16 vCPUs, summing to 2.7 min.", "Our DFT code, r²SCAN single point with band energies, 3 runs (13 atoms, 60 k-points): from 13 s (bands at 63 k-points) to 16 s (bands at 65 k-points) on 4 vCPUs (AMD EPYC), summing to 45 s.", "Together these used 47 vCPU-minutes."]}}